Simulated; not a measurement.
{"subject": "A step of wet etching: the Ga–P bond of Ga(OH)₂(H₂O)–PH₂, attacked in water by HO₂⁻, as an oxidant, with 3 further water molecules", "context": "The cluster is a free molecule that stands for one site of GaP, with no lattice to hold it. A metal starts with at most four neighbours here, fewer than it has in many solids, and so may react far more easily than its film. Its levels include its uptake of water, which is taken to be fast, so they aren't like for like with a nonmetal's. It can take up only the case's own few waters, which it shares with any second metal, so it may still have too few. The etchant is met in the SC-1 clean. Clusters and etchants are crossed systematically, so this needn't be a workable etch, and one step's rate isn't a film's etch rate.", "cluster_smiles": "[OH][Ga:1]([OH])(<-[OH2])[PH2:2]", "etchant_smiles": "[O-:3][OH:4]", "numbered_atoms": "1 is the centre, 2 leaves it, and 3 or an atom like it attacks, and parts from 4. Protons on N, O, S and halogens are free to move, so the names are of the starting forms.", "total_charge": -1, "method": {"search": "A learned potential (OrbMol-v2), with a correction for the solvent that we fitted to DFT, searched at random for the complexes, intermediates and saddles, with protons passing directly or by way of the other molecules. It kept only paths on which the named etchant breaks the named bond, though a water may bind the centre too, and which leave the cluster's other bonds whole. So an attack by another of the molecules, on another bond or on a capping group may be faster. Most of that search ran on a quicker network that we taught to copy the potential, which then refined the lowest. A second search tried more of the waters on each metal, and other ways of sharing them and their protons, at the minima and saddles of the likelier paths, and a third did so again at those that then seemed to decide the barrier. DFT converged those that seemed clearly lower, and ωB97M-V chose among them. B3LYP-D4 binds each of a metal's ligands about 10 kJ/mol more weakly than ωB97M-V. That, and its liking for H₃O⁺, were then allowed for in choosing those forms, the paths and the side wells. A further search sought only a 1,2-shift, in which the oxidant's O binds one end of the bond, and the other end moves on to it as the oxidant splits. All structures are closed shells, so no path by way of radicals, or of the solid's own electrons and holes, was searched.", "structures_and_vibrations": "B3LYP-D4 in PySCF, in a C-PCM continuum of water with SMD's radii (but at least 2 Å for metals), then converged the lowest candidates, followed each saddle downhill to both its ends by relaxations in short steps, and gave the vibrations, by differences of its forces. Its basis is def2-SVP on H to F, and def2-TZVP on heavier atoms without the main groups' f functions, with diffuse functions on N, chalcogens and halogens. Every structure, vibration and energy here is from DFT or beyond. ", "energies": "Final energies are single points by PySCF, in the def2-TZVPD basis with density fitting, in SMD's continuum of water at 25 °C, with SMD18's radii for Br and I and at least 2 Å for each metal. Elements past Kr have def2's scalar-relativistic core potentials, and there is no other relativity, no spin–orbit coupling and no counterpoise correction. The second continuum is C-PCM, with 1.2 times the van der Waals radii (1.32 Å for H, and at least 2.4 Å for metals) and no surface tensions. The values in a vacuum are on the same structures. There most ions with two or more negative charges don't bind their last electrons, which only the basis holds in. CCSD(T) is a composite estimate of its basis limit in a vacuum, with ωB97M-V's solvation energy added: Hartree–Fock in quadruple zeta, MP2's correlation extrapolated from triple and quadruple zeta (both by PySCF), and Psi4's DLPNO-CCSD(T) less its local MP2 in triple zeta, with its normal cut-offs, but for a tight one on pairs and looser ones on triples. The bases are jun-cc-pV(n+d)Z for H, B to F and Al to Cl, cc-pwCVnZ for the d block, and aug-cc-pwCVnZ less its highest diffuse shell for the heavier p block, with core potentials from Cu on. The d block's outer cores and the heavier p block's d shells are correlated, and other cores are frozen. On 14 small reactions of ours, the local approximation was 0.014 eV (0.6% of their mean size) from canonical CCSD(T) on average, and at most 0.04 eV (3%), and bound every complex a little too weakly.", "charges_and_bond_orders": "Charges, Wiberg's bond orders (both in intrinsic atomic orbitals) and frontier levels are ωB97M-V's in SMD. Atoms are numbered by their lines in that point's own structure, and angles are in degrees.", "free_energies": "A free energy adds to each method's energy the zero-point and thermal terms of a rigid rotor and harmonic oscillator, with Grimme's free-rotor entropy for soft modes, at 1 mol/L. Each state is the lowest arrangement that was found for it, with no symmetry number or entropy of conformers, so values are for one bond. Changes of conformer and of hydrogen bonds, the moves of protons away from an intermediate's centre or within the reactants' and products' complexes, and a metal's uptake of water are all taken to be fast.", "barriers_and_rates": "The barrier is the largest rise in free energy along the path, from the separate reactants, their complex, or any intermediate that is reached before that rise's top. B3LYP-D4, with estimated thermal terms, judges which minima off the path are so reached. But where such a minimum seemed deep enough to raise the barrier, and its way in lay within about 30 kJ/mol of that top, ωB97M-V at 25 °C settles it for all methods. Every method's barrier is along the path that is lowest by ωB97M-V, which needn't be its own lowest. Rates are Eyring's, with no tunnelling or recrossing. The continuum is that of pure water at 25 °C at every temperature, which is a rough stand-in for a hot or concentrated bath, and its own entropy is counted in the energy. Bringing molecules together costs a gas's entropy here, so a barrier from the separate reactants probably grows too fast with temperature, by roughly 15 kJ/mol in 100 K, and these rates give no reliable activation energy."}, "known_errors": "These calculations missed their check against measurements, in every method. On 31 measured rates of molecules in water, ωB97M-V's barriers are 13 kJ/mol (17%) off on average, which is over a hundredfold in rate. It orders 49 of 53 clearly different pairs of molecules' rates rightly, but its differences are about as far off as the measured ones are large. Against 19 etch rates of Si, Ge and their compounds, each taken as one site's barrier, it's 27 kJ/mol (30%) off, and orders only 16 of 21 clear pairs rightly, so it doesn't predict selectivities. Its 22 activation energies are 30 kJ/mol (51%) too low on average. No molecule tested an oxidation, fluoride's attack on Si, or any bond of Si or Ge but Si–O, and nothing tested HfO₂, ZrO₂, a low-k film or any III–V compound but AlN. For metals, ωB97M-V's barriers are 15 kJ/mol (29%) too low on average for eight exchanges on dissolved Al and Ga. Against nine etch rates of metals' oxides they are 44 (54%) too low, and order only 8 of 14 clear pairs rightly. In our oxidations by peroxides, ωB97M-V is on average 14 kJ/mol (about 12% of the barrier) above CCSD(T) at 100 highest saddles whose O–O is over 1.7 Å, by up to 49, but on average level with it at 292 shorter ones. So a barrier with a long O–O is probably too high, and its choice between two mechanisms with unlike O–O lengths is unreliable. The products' complex is the lowest oxidised form that was found, which may lie further steps beyond the last saddle. In our own tests, three new searches in place of the one, with an earlier and less thorough way of following them up, moved 102 barriers by 4 kJ/mol (6%) on average, 13 of them by over 10, and by at most 26. Converging and vibrating the structures again in a triple-zeta basis on every atom moved 21 smaller cases' barriers by 1.2 kJ/mol (1.4%) on average, and by at most 4. The forces leave out the grid's response. Adding it, on a finer grid, moved 34 structures' free energies by 0.3 kJ/mol on average (0.4% of a typical barrier), and by at most 3.", "separate_reactants": {"about": "The zero of every level is the cluster alone at 1 mol/L, and the etchant together with its waters at 1 mol/L, each in the continuum. Its metal has taken up no more water there, so the other levels include any that it then binds. The etchant's waters are arranged as in a further search, for forms with fewer hydrogen bonds, whose softer vibrations lower the free energy. ", "cluster": {"centre": "Ga2", "centre's_charge": 1.12, "centre's_neighbours": [{"atoms": "Ga2–P5", "group": "PH₂, which leaves", "length_ang": 2.334, "bond_order": 0.93, "charge": -0.23}, {"atoms": "Ga2–O1", "group": "OH", "length_ang": 1.851, "bond_order": 0.69, "charge": -0.94, "hydrogen_bonds_accepted": 0, "angle_from_the_leaving_atom": 122}, {"atoms": "Ga2–O3", "group": "OH", "length_ang": 1.849, "bond_order": 0.69, "charge": -0.94, "hydrogen_bonds_accepted": 0, "angle_from_the_leaving_atom": 123}, {"atoms": "Ga2–O4", "group": "OH₂", "length_ang": 2.085, "bond_order": 0.33, "charge": -0.68, "hydrogen_bonds_accepted": 0, "angle_from_the_leaving_atom": 106}], "highest_filled_eV": -9.185, "lowest_empty_eV": 0.52}, "etchant_with_its_waters": {"molecules": "HO₂⁻ + 3 H₂O", "highest_filled_eV": -8.871, "imaginary_modes_counted_as_real_per_cm": ["54i"]}}, "mechanism": "oxidation in several steps", "lowest_path_found": [{"point": "the reactants' complex", "molecules": "GaH₅PO₃⁻ + H₂O₂ + 3 H₂O", "free_energy_at_25_C_kJ_per_mol": {"ωB97M-V": -37.6, "PBE0-D3(BJ)": -43.7, "r²SCAN-D4": -46.9, "LC-ωPBE-D3(BJ)": -35.6, "ωB97M-V in C-PCM": -59.5}, "energy_without_thermal_terms_by_ωB97M-V_kJ_per_mol": -122.6, "centre": "Ga2", "centre's_charge": 1.09, "centre's_neighbours": [{"atoms": "Ga2–P5", "group": "PH₂, which leaves", "length_ang": 2.354, "bond_order": 0.91, "charge": -0.26}, {"atoms": "Ga2–O1", "group": "OH", "length_ang": 1.889, "bond_order": 0.59, "charge": -0.88, "hydrogen_bonds_accepted": 1, "angle_from_the_leaving_atom": 118}, {"atoms": "Ga2–O3", "group": "OH", "length_ang": 1.903, "bond_order": 0.57, "charge": -0.86, "hydrogen_bonds_accepted": 2, "angle_from_the_leaving_atom": 111}, {"atoms": "Ga2–O9", "group": "OH", "length_ang": 1.883, "bond_order": 0.62, "charge": -0.9, "hydrogen_bonds_accepted": 1, "angle_from_the_leaving_atom": 115}]}, {"point": "saddle 1", "what": "Between the two ends of its descents, P5–O7 forms, O6–O7 breaks, H17 moves from O7 to O9 and H21 moves from O9 to O6.", "unstable_mode_per_cm": "524i", "that_mode_mostly_changes": ["O6–O7", "P5–O7"], "free_energy_at_25_C_kJ_per_mol": {"ωB97M-V": 74.5, "PBE0-D3(BJ)": 50.9, "r²SCAN-D4": 17.0, "LC-ωPBE-D3(BJ)": 93.4, "ωB97M-V in C-PCM": 63.0}, "energy_without_thermal_terms_by_ωB97M-V_kJ_per_mol": 7.8, "centre": "Ga2", "centre's_charge": 1.11, "centre's_neighbours": [{"atoms": "Ga2–P5", "group": "PH₂(O), which leaves", "length_ang": 2.367, "bond_order": 0.81, "charge": -0.08}, {"atoms": "Ga2–O1", "group": "OH", "length_ang": 1.907, "bond_order": 0.54, "charge": -0.86, "hydrogen_bonds_accepted": 2, "angle_from_the_leaving_atom": 101}, {"atoms": "Ga2–O3", "group": "OH", "length_ang": 1.865, "bond_order": 0.66, "charge": -0.95, "hydrogen_bonds_accepted": 0, "angle_from_the_leaving_atom": 119}, {"atoms": "Ga2–O4", "group": "OH", "length_ang": 1.864, "bond_order": 0.67, "charge": -0.95, "hydrogen_bonds_accepted": 0, "angle_from_the_leaving_atom": 116}], "other_changing_bonds": [{"atoms": "P5–O7", "length_ang": 2.385, "bond_order": 0.29}, {"atoms": "O6–O7", "length_ang": 1.742, "bond_order": 0.72}]}, {"point": "intermediate 1", "what": "an intermediate with the bond whole, and no new group other than water on the metal, after the oxidant has split", "molecules": "GaH₅PO₄⁻ + 4 H₂O", "free_energy_at_25_C_kJ_per_mol": {"ωB97M-V": -359.5, "PBE0-D3(BJ)": -363.6, "r²SCAN-D4": -369.6, "LC-ωPBE-D3(BJ)": -369.2, "ωB97M-V in C-PCM": -372.8}, "energy_without_thermal_terms_by_ωB97M-V_kJ_per_mol": -452.7, "centre": "Ga2", "centre's_charge": 1.12, "centre's_neighbours": [{"atoms": "Ga2–P5", "group": "PH₂(O), which leaves", "length_ang": 2.391, "bond_order": 0.72, "charge": 0.89}, {"atoms": "Ga2–O1", "group": "OH", "length_ang": 1.873, "bond_order": 0.61, "charge": -0.86, "hydrogen_bonds_accepted": 2, "angle_from_the_leaving_atom": 108}, {"atoms": "Ga2–O3", "group": "OH", "length_ang": 1.878, "bond_order": 0.61, "charge": -0.91, "hydrogen_bonds_accepted": 1, "angle_from_the_leaving_atom": 109}, {"atoms": "Ga2–O4", "group": "OH", "length_ang": 1.86, "bond_order": 0.68, "charge": -0.94, "hydrogen_bonds_accepted": 0, "angle_from_the_leaving_atom": 113}]}, {"point": "saddle 2", "what": "Between the two ends of its descents, Ga2–P5 breaks, H17 moves from O10 to O7 and H22 moves from O3 to O10.", "unstable_mode_per_cm": "1159i", "that_mode_mostly_changes": ["O7–H17", "O10–H17", "O3–H22", "O10–H22"], "free_energy_at_25_C_kJ_per_mol": {"ωB97M-V": -310.9, "PBE0-D3(BJ)": -313.1, "r²SCAN-D4": -329.1, "LC-ωPBE-D3(BJ)": -318.9, "ωB97M-V in C-PCM": -329.5}, "energy_without_thermal_terms_by_ωB97M-V_kJ_per_mol": -375.3, "centre": "Ga2", "centre's_charge": 1.15, "centre's_neighbours": [{"atoms": "Ga2–P5", "group": "PH₂(O), which leaves", "length_ang": 2.645, "bond_order": 0.49, "charge": 0.77}, {"atoms": "Ga2–O1", "group": "OH", "length_ang": 1.897, "bond_order": 0.58, "charge": -0.91, "hydrogen_bonds_accepted": 1, "angle_from_the_leaving_atom": 84}, {"atoms": "Ga2–O3", "group": "OH", "length_ang": 1.946, "bond_order": 0.49, "charge": -0.81, "hydrogen_bonds_accepted": 1, "angle_from_the_leaving_atom": 87}, {"atoms": "Ga2–O4", "group": "OH", "length_ang": 1.887, "bond_order": 0.63, "charge": -0.96, "hydrogen_bonds_accepted": 0, "angle_from_the_leaving_atom": 85}, {"atoms": "Ga2–O9", "group": "OH", "length_ang": 1.955, "bond_order": 0.53, "charge": -0.92, "hydrogen_bonds_accepted": 1, "angle_from_the_leaving_atom": 177}], "other_changing_bonds": [{"atoms": "O3–H22", "length_ang": 1.231, "bond_order": 0.4}, {"atoms": "O7–H17", "length_ang": 1.233, "bond_order": 0.4}, {"atoms": "O10–H17", "length_ang": 1.185, "bond_order": 0.45}, {"atoms": "O10–H22", "length_ang": 1.19, "bond_order": 0.44}]}, {"point": "the products' complex", "molecules": "GaH₅PO₄⁻ + 4 H₂O", "free_energy_at_25_C_kJ_per_mol": {"ωB97M-V": -382.1, "PBE0-D3(BJ)": -371.2, "r²SCAN-D4": -378.6, "LC-ωPBE-D3(BJ)": -377.3, "ωB97M-V in C-PCM": -403.2}, "energy_without_thermal_terms_by_ωB97M-V_kJ_per_mol": -465.1, "centre": "Ga2", "centre's_charge": 1.33, "centre's_neighbours": [{"atoms": "Ga2–P5", "group": "PH₂(O), which leaves", "length_ang": 3.148, "bond_order": 0.04, "charge": 0.53}, {"atoms": "Ga2–O1", "group": "OH", "length_ang": 1.858, "bond_order": 0.64, "charge": -0.9, "hydrogen_bonds_accepted": 1}, {"atoms": "Ga2–O3", "group": "OH", "length_ang": 1.853, "bond_order": 0.69, "charge": -0.94, "hydrogen_bonds_accepted": 0}, {"atoms": "Ga2–O6", "group": "O(P)", "length_ang": 1.887, "bond_order": 0.55, "charge": -0.95, "hydrogen_bonds_accepted": 1}, {"atoms": "Ga2–O9", "group": "OH", "length_ang": 1.864, "bond_order": 0.62, "charge": -0.9, "hydrogen_bonds_accepted": 1}]}], "barrier": {"at_25_C_kJ_per_mol": {"ωB97M-V": 112.1, "PBE0-D3(BJ)": 94.6, "r²SCAN-D4": 63.9, "LC-ωPBE-D3(BJ)": 129.0, "ωB97M-V in C-PCM": 122.6}, "range_over_the_methods_kJ_per_mol": 65.1, "that_range_as_percent_of_ωB97M-V's_barrier": 58, "by_ωB97M-V_it_runs": "from the reactants' complex to saddle 1", "its_parts_by_ωB97M-V_kJ_per_mol": {"energy_in_a_vacuum": 164.8, "the_continuum": -34.3, "zero_point_energy": -12.3, "thermal_enthalpy": 4.3, "minus_T_times_entropy": -10.3}, "the_same_rise_by_the_structures'_B3LYP-D4_kJ_per_mol": 84.4}, "rates": [{"celsius": 25, "barrier_by_ωB97M-V_kJ_per_mol": 112.1, "log10_of_the_rate_per_second_with_1_mol_per_L_of_etchant": {"ωB97M-V": -6.9, "PBE0-D3(BJ)": -3.8, "r²SCAN-D4": 1.6, "LC-ωPBE-D3(BJ)": -9.8, "ωB97M-V in C-PCM": -8.7}}, {"celsius": 80, "barrier_by_ωB97M-V_kJ_per_mol": 110.4, "log10_of_the_rate_per_second_with_1_mol_per_L_of_etchant": {"ωB97M-V": -3.5, "PBE0-D3(BJ)": -0.9, "r²SCAN-D4": 3.7, "LC-ωPBE-D3(BJ)": -5.9, "ωB97M-V in C-PCM": -5.0}}], "another_path": {"mechanism": "oxidation in several steps", "points": ["the reactants' complex", {"point": "saddle 3", "what": "Between the two ends of its descents, Ga2–O6 forms and H14 moves from O6 to O4.", "unstable_mode_per_cm": "117i", "that_mode_mostly_changes": ["Ga2–O6", "O6–H14"], "free_energy_at_25_C_kJ_per_mol": {"ωB97M-V": 25.4, "PBE0-D3(BJ)": 24.0, "r²SCAN-D4": 14.7, "LC-ωPBE-D3(BJ)": 31.0, "ωB97M-V in C-PCM": 9.5}, "energy_without_thermal_terms_by_ωB97M-V_kJ_per_mol": -54.7, "centre": "Ga2", "centre's_charge": 1.05, "centre's_neighbours": [{"atoms": "Ga2–P5", "group": "PH₂, which leaves", "length_ang": 2.346, "bond_order": 0.92, "charge": -0.24}, {"atoms": "Ga2–O1", "group": "OH", "length_ang": 1.882, "bond_order": 0.62, "charge": -0.91, "hydrogen_bonds_accepted": 1, "angle_from_the_leaving_atom": 126}, {"atoms": "Ga2–O3", "group": "OH", "length_ang": 1.923, "bond_order": 0.56, "charge": -0.9, "hydrogen_bonds_accepted": 1, "angle_from_the_leaving_atom": 110}, {"atoms": "Ga2–O4", "group": "OH₂", "length_ang": 2.046, "bond_order": 0.37, "charge": -0.73, "hydrogen_bonds_accepted": 0, "angle_from_the_leaving_atom": 112}, {"atoms": "Ga2–O6", "group": "O(O)", "length_ang": 2.38, "bond_order": 0.24, "charge": -0.57, "hydrogen_bonds_accepted": 2, "angle_from_the_leaving_atom": 87}], "other_changing_bonds": [{"atoms": "O6–H14", "length_ang": 1.705, "bond_order": 0.11}]}, {"point": "intermediate 2", "what": "an intermediate with the bond whole, and a new group other than water on the metal", "molecules": "GaH₅PO₄⁻ + 4 H₂O", "free_energy_at_25_C_kJ_per_mol": {"ωB97M-V": -30.5, "PBE0-D3(BJ)": -35.4, "r²SCAN-D4": -40.2, "LC-ωPBE-D3(BJ)": -26.3, "ωB97M-V in C-PCM": -51.8}, "energy_without_thermal_terms_by_ωB97M-V_kJ_per_mol": -113.3, "centre": "Ga2", "centre's_charge": 1.07, "centre's_neighbours": [{"atoms": "Ga2–P5", "group": "PH₂, which leaves", "length_ang": 2.352, "bond_order": 0.91, "charge": -0.26}, {"atoms": "Ga2–O1", "group": "OH", "length_ang": 1.885, "bond_order": 0.61, "charge": -0.9, "hydrogen_bonds_accepted": 1, "angle_from_the_leaving_atom": 114}, {"atoms": "Ga2–O3", "group": "OH", "length_ang": 1.877, "bond_order": 0.62, "charge": -0.89, "hydrogen_bonds_accepted": 1, "angle_from_the_leaving_atom": 121}, {"atoms": "Ga2–O6", "group": "O(O)", "length_ang": 1.931, "bond_order": 0.53, "charge": -0.54, "hydrogen_bonds_accepted": 1, "angle_from_the_leaving_atom": 105}]}, {"point": "saddle 4", "what": "Between the two ends of its descents, P5–O7 forms, Ga2–P5 breaks, O6–O7 breaks and H13 moves from O4 to O6.", "unstable_mode_per_cm": "495i", "that_mode_mostly_changes": ["O6–O7", "P5–O7"], "free_energy_at_25_C_kJ_per_mol": {"ωB97M-V": 82.0, "PBE0-D3(BJ)": 60.6, "r²SCAN-D4": 15.4, "LC-ωPBE-D3(BJ)": 110.1, "ωB97M-V in C-PCM": 65.8}, "energy_without_thermal_terms_by_ωB97M-V_kJ_per_mol": -0.3, "centre": "Ga2", "centre's_charge": 1.14, "centre's_neighbours": [{"atoms": "Ga2–P5", "group": "PH₂, which leaves", "length_ang": 2.534, "bond_order": 0.58, "charge": -0.24}, {"atoms": "Ga2–O1", "group": "OH", "length_ang": 1.869, "bond_order": 0.66, "charge": -0.95, "hydrogen_bonds_accepted": 0, "angle_from_the_leaving_atom": 102}, {"atoms": "Ga2–O3", "group": "OH", "length_ang": 1.89, "bond_order": 0.58, "charge": -0.89, "hydrogen_bonds_accepted": 1, "angle_from_the_leaving_atom": 98}, {"atoms": "Ga2–O4", "group": "OH₂", "length_ang": 2.066, "bond_order": 0.36, "charge": -0.73, "hydrogen_bonds_accepted": 0, "angle_from_the_leaving_atom": 158}, {"atoms": "Ga2–O7", "group": "O(O)", "length_ang": 1.903, "bond_order": 0.53, "charge": -0.57, "hydrogen_bonds_accepted": 1, "angle_from_the_leaving_atom": 71}], "other_changing_bonds": [{"atoms": "P5–O7", "length_ang": 2.612, "bond_order": 0.27}, {"atoms": "O6–O7", "length_ang": 1.777, "bond_order": 0.7}]}, "the products' complex"], "barrier_at_25_C_kJ_per_mol": {"ωB97M-V": 119.6, "PBE0-D3(BJ)": 104.3, "r²SCAN-D4": 62.4, "LC-ωPBE-D3(BJ)": 145.7, "ωB97M-V in C-PCM": 125.3}}, "net_reaction": {"about": "That bond's reaction with the neutral reagent, between separate molecules in the continuum with no explicit water, each at 1 mol/L but for water, which is pure. The path's own products may differ from these, as by taking up water. Against eight measured equilibria, ωB97M-V's net reactions are 28 kJ/mol (109%) too favourable for the four in which HF replaces a borate's OH, and 6 (47%) off on average for the rest.", "smiles": "OO + [OH][Ga]([OH])(<-[OH2])[PH2] >> O + [OH][Ga]([OH])(<-[OH2])[O]P", "free_energy_at_25_C_kJ_per_mol": {"ωB97M-V": -337.3, "PBE0-D3(BJ)": -322.6, "r²SCAN-D4": -328.5, "LC-ωPBE-D3(BJ)": -336.5, "CCSD(T)": -344.1, "ωB97M-V in C-PCM": -336.1}, "energy_without_thermal_terms_by_ωB97M-V_kJ_per_mol": -351.3}, "other_saddles_or_held_points": {"about": "These are the structures' own B3LYP-D4 energies, with no thermal terms, above the reactants' complex. None is on the paths above.", "list": [{"between": ["an intermediate with the bond whole, after the oxidant has split", "an intermediate with the bond whole, after the oxidant has split"], "is_a_saddle": true, "energy_kJ_per_mol": -296.3, "changing_bonds_ang": ["Ga–O 2.77"]}, {"between": ["the products' complex", "an intermediate with the bond whole, after the oxidant has split"], "is_a_saddle": true, "energy_kJ_per_mol": -270.8, "changing_bonds_ang": ["Ga–P 2.88", "O–H 1.03", "O–H 1.53"]}, {"between": ["the products' complex", "an intermediate with the bond whole, after the oxidant has split"], "is_a_saddle": true, "energy_kJ_per_mol": -258.8, "changing_bonds_ang": ["Ga–P 3.10", "Ga–O 1.99"]}, {"between": ["intermediate 1", "an intermediate with the bond whole, and no new group other than water on the metal, after the oxidant has split"], "is_a_saddle": true, "energy_kJ_per_mol": -250.6, "changing_bonds_ang": ["O–H 1.21", "O–H 1.07", "O–H 1.41", "O–H 1.21"]}, {"between": ["intermediate 1", "an intermediate with the bond whole, after the oxidant has split"], "is_a_saddle": true, "energy_kJ_per_mol": -241.3, "changing_bonds_ang": ["Ga–O 2.21", "O–H 1.13", "O–H 1.04", "O–H 1.51", "O–H 1.29", "O–H 1.32", "O–H 1.15"]}, {"between": ["the reactants' complex", "an intermediate with the bond whole, and no new group other than water on the metal, after the oxidant has split"], "is_a_saddle": true, "energy_kJ_per_mol": 94.2, "changing_bonds_ang": ["P–O 2.36", "O–O 1.75"]}]}, "starts_in_the_search": 9312, "series": ["Ga(OH)₂(H₂O) bound to an element of group V, in which what changes is the group that leaves", "M(OH)₂(H₂O)–PH₂, in which what changes is the element M", "Ga(OH)₂(H₂O)–PH₂ with each etchant"], "structures_ang": {"the separate cluster": ["O -1.151 -0.376 1.801", "Ga -0.416 0.372 0.276", "O -0.012 2.095 0.812", "O 1.518 -0.405 0.326", "P -1.247 -0.120 -1.848", "H -1.547 -1.241 1.620", "H 0.282 2.644 0.070", "H 1.588 -1.322 0.006", "H 1.930 -0.399 1.209", "H -0.044 0.250 -2.509", "H -0.902 -1.498 -1.764"], "the reactants' complex": ["O 1.756 0.958 -0.361", "Ga -0.051 1.505 -0.396", "O -1.003 0.056 -1.181", "O -2.402 -1.690 0.301", "P -0.582 3.542 -1.451", "O 1.664 -1.946 1.159", "O 2.536 -0.815 1.378", "O -0.563 -1.078 2.300", "O -0.390 1.461 1.455", "O 0.722 -2.074 -1.513", "H 0.097 -1.311 -1.478", "H -1.481 0.334 -1.977", "H 2.077 0.735 -1.247", "H -2.249 -2.555 -0.106", "H 0.591 4.214 -1.010", "H -0.023 3.167 -2.704", "H 2.229 -0.146 0.680", "H -1.256 -1.418 1.688", "H -0.502 -0.113 2.050", "H 0.817 -1.667 1.631", "H -1.190 1.957 1.682", "H -1.918 -1.043 -0.284", "H 1.122 -2.072 -0.618"], "saddle 1": ["O 1.254 -1.415 -0.034", "Ga 0.099 -1.440 -1.551", "O -0.858 -3.041 -1.576", "O 1.116 -1.567 -3.107", "P -1.085 0.586 -1.236", "O 0.162 3.763 1.082", "O -0.405 2.436 0.107", "O -0.362 -1.538 2.118", "O 1.990 1.138 0.395", "O -1.562 0.973 2.324", "H 1.921 -2.117 -0.056", "H -1.532 -3.054 -0.881", "H 1.626 -0.759 -3.262", "H -0.328 3.543 1.892", "H -2.363 0.171 -0.795", "H -1.454 0.981 -2.545", "H 0.478 1.970 0.146", "H -1.020 -2.217 1.904", "H 0.255 -1.528 1.336", "H 1.801 0.175 0.224", "H 2.641 1.391 -0.275", "H -1.147 0.084 2.243", "H -1.227 1.467 1.549"], "intermediate 1": ["O -1.350 -1.206 0.367", "Ga 0.421 -1.609 -0.091", "O 1.402 -1.541 1.509", "O 0.429 -3.292 -0.882", "P 1.203 0.111 -1.555", "O -1.190 2.601 -0.433", "O 1.305 1.524 -0.952", "O -1.306 1.072 1.922", "O -2.520 0.359 -1.582", "O 1.502 1.187 1.832", "H -1.818 -1.970 0.737", "H 2.283 -1.929 1.397", "H 1.324 -3.563 -1.133", "H -0.280 2.300 -0.667", "H 0.430 0.120 -2.740", "H 2.449 -0.297 -2.089", "H 1.497 1.428 0.877", "H -1.335 2.181 0.446", "H -1.393 0.224 1.420", "H -2.160 -0.279 -0.921", "H -2.122 1.210 -1.297", "H -0.331 1.169 2.026", "H 1.559 0.198 1.808"], "saddle 2": ["O 0.008 -1.839 1.124", "Ga -0.506 -0.329 0.098", "O 0.073 1.410 0.753", "O -1.105 -0.450 -1.687", "P 1.906 -0.567 -0.960", "O 0.984 -3.944 -0.224", "O 2.583 0.742 -1.561", "O -2.453 2.398 1.638", "O -2.251 -0.115 0.953", "O 1.372 2.697 -0.825", "H -0.736 -2.107 1.684", "H -0.684 1.914 1.121", "H 1.945 -3.829 -0.191", "H -2.063 -0.310 -1.722", "H 1.961 -1.527 -2.003", "H 2.893 -1.172 -0.135", "H 1.988 1.772 -1.238", "H -2.949 -0.573 0.464", "H -2.547 2.440 2.601", "H 0.621 -3.166 0.285", "H -2.522 1.420 1.406", "H 0.685 2.123 -0.041", "H 0.799 3.011 -1.541"], "the products' complex": ["O 1.179 1.178 -1.342", "Ga 0.460 -0.521 -1.561", "O 0.744 -1.296 -3.220", "O 0.908 2.423 1.050", "P 1.226 -3.131 0.023", "O 1.299 -1.514 -0.193", "O 0.861 -0.136 2.163", "O -1.890 2.629 1.298", "O -1.378 -0.480 -1.256", "O -1.851 -0.098 1.388", "H 0.957 1.756 -2.087", "H 1.689 -1.411 -3.399", "H 1.090 -0.653 1.355", "H -0.054 2.601 1.146", "H 1.604 -3.625 -1.265", "H -0.157 -3.410 -0.224", "H 0.953 0.801 1.871", "H -2.195 2.971 2.151", "H 0.996 2.016 0.148", "H -1.965 1.641 1.372", "H -1.811 -1.275 -1.602", "H -1.720 -0.281 0.420", "H -0.946 -0.185 1.766"], "saddle 3": ["O -0.213 -0.772 -1.405", "Ga 0.697 0.364 -0.213", "O 0.034 2.020 -0.932", "O -0.298 0.573 1.563", "P 3.021 0.501 0.073", "O 0.789 -1.643 1.063", "O -0.284 -2.513 0.570", "O 2.908 -3.152 0.771", "O -2.568 1.845 -1.296", "O -2.916 0.746 1.143", "H -0.969 -0.315 -1.803", "H 0.303 2.776 -0.391", "H -1.295 0.619 1.445", "H -0.067 -0.369 1.807", "H 3.228 1.512 -0.906", "H 3.316 -0.570 -0.814", "H -0.486 -2.053 -0.286", "H 2.102 -2.551 0.877", "H 3.424 -2.741 0.063", "H -1.577 1.986 -1.177", "H -2.948 2.728 -1.411", "H -3.303 -0.135 1.031", "H -2.898 1.143 0.230"], "intermediate 2": ["O -0.432 1.532 -0.620", "Ga -0.955 -0.230 -1.038", "O 0.444 -0.772 -2.165", "O 2.847 0.098 -1.398", "P -3.199 -0.411 -1.720", "O -0.828 -1.277 0.579", "O 0.393 -2.056 0.708", "O 2.265 -0.200 1.279", "O -1.205 -0.120 2.956", "O 0.493 1.837 1.892", "H -1.160 2.152 -0.773", "H 0.427 -1.725 -2.339", "H 2.908 1.016 -1.701", "H 1.957 -0.224 -1.720", "H -3.005 0.284 -2.945", "H -3.034 -1.699 -2.301", "H 1.078 -1.374 0.958", "H 1.715 0.578 1.542", "H 2.542 -0.013 0.350", "H -1.123 -0.573 2.069", "H -2.139 0.127 3.028", "H 0.137 1.788 0.963", "H -0.124 1.261 2.398"], "saddle 4": ["O 2.678 1.683 0.857", "Ga 1.083 0.723 0.702", "O -0.406 1.768 0.191", "O 1.500 0.244 -1.264", "P 0.448 0.345 3.126", "O 1.462 -2.155 -0.336", "O 1.023 -1.146 1.059", "O -1.612 -1.915 0.608", "O -2.231 0.315 -1.019", "O -0.476 0.644 -3.078", "H 2.809 1.993 1.764", "H -0.768 2.244 0.953", "H 1.526 -0.758 -1.152", "H 0.787 0.426 -1.934", "H -0.680 -0.511 3.116", "H 1.350 -0.602 3.671", "H 0.585 -2.550 -0.479", "H -0.712 -1.615 0.880", "H -1.929 -1.191 0.029", "H -1.606 0.916 -0.507", "H -3.098 0.747 -0.999", "H -0.493 -0.084 -3.717", "H -1.239 0.478 -2.470"]}, "run_times": ["search by a learned potential (OrbMol-v2) plus a model of solvation, 7 runs (11 to 23 atoms): 83 to 1,892 s each on 16 vCPUs (AMD EPYC, Intel Xeon).", "convergence of saddles, with the descents to their ends, by B3LYP-D4 in C-PCM water, in PySCF, 16 runs (23 atoms): 57 to 1,089 s each on 8 vCPUs (AMD EPYC, Intel Xeon).", "relaxation of the lowest candidates by B3LYP-D4 in C-PCM water, in PySCF, 6 runs (23 atoms): 115 to 339 s each on 8 vCPUs (AMD EPYC, Intel Xeon).", "search by a learned potential (OrbMol-v2) plus a model of solvation (23 atoms): 324 s on 32 vCPUs (AMD EPYC).", "vibrations by B3LYP-D4 in C-PCM water, in PySCF, 12 runs (23 atoms): 527 to 810 s each on 16 vCPUs (AMD EPYC, Intel Xeon).", "def2-TZVPD single points in PySCF, in four functionals in SMD water, and in ωB97M-V also in C-PCM and a vacuum, 23 runs (3 to 23 atoms): 18 to 944 s each on 4 vCPUs (AMD EPYC, Intel Xeon).", "relaxation of the lowest candidates by B3LYP-D4 in C-PCM water, in PySCF, 6 runs (3 to 12 atoms): 17 to 196 s each on 4 vCPUs (AMD EPYC).", "vibrations by B3LYP-D4 in C-PCM water, in PySCF, 6 runs (3 to 12 atoms): 7 to 318 s each on 4 vCPUs (AMD EPYC).", "search by a learned potential (OrbMol-v2) plus a model of solvation, with no result as it stopped with an error: 42 s on 16 vCPUs (Intel Xeon).", "search by a learned potential (OrbMol-v2) plus a model of solvation, 2 runs (3 to 4 atoms): 10 to 60 s each on 4 vCPUs (AMD EPYC)."]}